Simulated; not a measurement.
{"formula": "V6O13", "space_group": "C2/m", "property": "a calculation that gave no result", "of": {"calculation": "a search for hops corrected by DFT", "settings": {"ion": "O", "by": "vacancy", "directions": 1}}, "method": {"name": "a search for hops corrected by DFT, for the crystal as relaxed in r²SCAN+U (U = 1 eV on V)", "program": "UPET 0.3.1, and the DFT code"}, "notes": ["The remaining notes are on the crystal's structure and ground state.", "r²SCAN+U can choose the wrong magnetic order, or give one to a crystal that really has none.", "A U can give moments to a compound with one d electron that really has none, as it does the metal SrVO₃, and VO₂, whose ions really pair."], "caution": "The crystal's structure or ground state is in some doubt; see the notes after the results.", "structure": {"cell": {"a": 11.919, "b": 3.662, "c": 10.144, "beta": 100.83}, "sites": [["V", "4i", 0.0868, 0, 0.6385], ["V", "4i", 0.1474, 0, 0.0019], ["V", "4i", 0.2125, 0, 0.364], ["O", "2a", 0, 0, 0], ["O", "4i", 0.0607, 0, 0.4069], ["O", "4i", 0.1135, 0, 0.8033], ["O", "4i", 0.1772, 0, 0.1987], ["O", "4i", 0.2482, 0, 0.591], ["O", "4i", 0.3196, 0, 0.9991], ["O", "4i", 0.3806, 0, 0.3852]], "relaxed_in": "r²SCAN+U (U = 1 eV on V)", "starting_structure": "a measured one from the Crystallography Open Database"}, "ground_state": {"method": "r²SCAN+U", "program": "dft", "energy_above_hull_meV_per_atom": 0, "magnetic_order": "ferromagnetic", "kind_of_order_is_decided_in_this_method": false}, "notes_on_the_results": {"notes": ["No barrier is given for O by vacancies, since two of the vacancy's supercells ended in different magnetic states, whose atoms' moments, taken in order of size, differ by up to 0.4 μB. The search ran in the learned potential PET-OMat, in a supercell of 57 atoms that repeats every 8.1 Å, with the crystal's lattice held. The vacancy is neutral, since the crystal is a metal. In PET-OMat the perfect supercell is slightly unstable: relaxed from small random shifts, its atoms end up to 0.05 Å from their sites, and its energy falls by 0.8 meV per atom, or 0.04 eV in all. The hops are those of the distorted supercell, with one of each kind standing for the rest. As the potential relaxes it, without DFT, the vacancy is lowest at O3. It is 0.33 eV higher at O4, 0.63 eV higher at O1, 1.07 eV higher at O7 and 1.42 eV higher at O2. A plain vacancy at O6 isn't stable. In r²SCAN+U, with the potential's correction for the cell's size, O3 is the lowest, and O7 is 0.88 eV higher. Energies are counted from the vacancy's lowest form, and the potential's values, with the same correction for the cell's size, are in brackets. Those values and all of the potential's other figures below come from structures that the potential relaxed and DFT didn't. The vacancy's hops calculated in r²SCAN+U are one from O3 to O7, of 2.66 Å, with its saddle at 1.22 eV (1.29); one from O3 to O3, in which 2 atoms move, but not in step, by 2.72 and 2.72 Å, at 1.35 eV (1.26). The potential's own energies, on structures that it relaxed and DFT didn't, give 1.26 eV. Taken as they stand, DFT's give a path along b at 1.22 eV, which includes +0.17 eV for the cell's size, from structures that the potential relaxed and DFT didn't. That figure fails a check, so it may be far off, and doesn't count as a value. In the supercell the potential has 1.27 eV for the saddle that limits its own easiest path, and on the same structures, with no atom moved, a second potential, MACE-MPA-0, has 1.12 eV.", "The remaining notes are on the crystal's structure and ground state.", "The magnetic order is undecided, since the lowest states are too close to rank with confidence.", "The crystal comes out as a metal with its U, which suits insulators: a U favours moments, and an order of charges or orbitals that would open a gap can be missed."]}, "run_times": {"this_calculation": ["The learned potential PET-OMat, relaxations and nudged elastic bands for a vacancy's hops, then single points of the smaller cell in MACE-MPA-0 (56 atoms, at least 25 paths, minima and saddles relaxed again with 227 atoms): 38 min on 16 vCPUs (AMD EPYC).", "The learned potential PET-OMat, finite-difference Hessian to precondition DFT's steps, 4 runs (56 atoms): 24 to 34 s each on 4 vCPUs, summing to 1.8 min.", "r²SCAN+U single point, 17 runs (56 atoms, 75 k-points, spin-polarised): 2.6 to 5.1 min each on 16 vCPUs, summing to 66 min.", "Together these used 28 vCPU-hours."]}}